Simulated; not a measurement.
{"formula": "Ba2CaSnTe4", "space_group": "P2/m", "property": "large polarons", "method": {"name": "r²SCAN+rVV10, by Fröhlich's model and Feynman's solution of it, from the band masses, the Born charges and the vibrations at Γ, with the response to a field in r²SCAN", "program": "dft", "known_error": "In our tests on six simple semiconductors and halides, the electrons' coupling lay within 20% of the value that follows from measurements in five (listed by Devreese, arXiv:cond-mat/0004497) and was half of it in CuCl (whose measured phonon we took from memory), and holes, edges of d or f bands and compounds of Pb, Bi or Po weren't tested."}, "notes": ["Spin–orbit coupling is left out. Where an edge is made of the levels of Sn or Te, other than s levels, it can change that carrier's mass severalfold, and the other values change with the mass.", "Masses are in electron masses, at the polar phonons' energy from each band edge, and α is the Fröhlich coupling. The model leaves out short-range forces, which can trap a carrier whatever its α.", "Here k is in the reciprocal vectors of the cell that is given.", "The remaining notes are on the crystal's structure and ground state.", "The gap in r²SCAN+rVV10 is typically 20 to 30% too narrow, by our tests."], "caution": "Some of these results are doubtful; see the notes after them.", "values": {"electron_frohlich_coupling": null, "electron_polaron_binding_meV": null, "electron_polaron_mass_m_e": null, "hole_frohlich_coupling": 2.12, "hole_polaron_binding_meV": 35, "hole_polaron_mass_m_e": 1.0, "mean_longitudinal_polar_phonon_meV": 16}, "structure": {"cell": {"a": 8.196, "b": 4.719, "c": 8.21, "beta": 109.31}, "sites": [["Ba", "1a", 0, 0, 0], ["Ba", "1f", 0, 0.5, 0.5], ["Ca", "1e", 0.5, 0.5, 0], ["Sn", "1g", 0.5, 0, 0.5], ["Te", "2m", 0.2755, 0, 0.7593], ["Te", "2n", 0.2747, 0.5, 0.2568]], "relaxed_in": "r²SCAN+rVV10", "starting_structure": "a calculated one from the Alexandria database"}, "ground_state": {"method": "r²SCAN+rVV10", "program": "dft", "energy_above_hull_meV_per_atom": 48, "magnetic_order": "none"}, "notes_on_the_results": {"notes": ["ε∞ is 7.64 and ε₀ is 23.1, and 1/ε∞ − 1/ε₀, as a mean over directions, is 0.0860. The longitudinal polar modes that screen most lie between 8 and 23 meV.", "Electrons, at Γ: the conductivity mass is 0.40, and α uses ⟨√m⟩² = 0.45. Summed over the polar modes, α is 1.70, and with a mean phonon of 16 meV the length √(ħ/2mω) is 23.0 Å. The polaron is bound by 28.0 meV, and its mass is 0.58. With the band's anisotropy, the coupling is taken to add to the polaron's mass as α = 1.95 would in a round band. By direction and band, the masses run from about 0.29 to 1.4 or more, so one mass stands for them only roughly. None of these numbers for the electrons counts as a value, since in r²SCAN+rVV10 another valley at the zone-boundary point k = (0.5, 0.5, −0.5), or a flat stretch of the band, lies within 0.05 eV of their edge, and the model leaves that out.", "Holes, at the zone-boundary point k = (0, 0, 0.5): the conductivity mass is 0.64, and α uses ⟨√m⟩² = 0.68. Summed over the polar modes, α is 2.12, and with a mean phonon of 16 meV the length √(ħ/2mω) is 18.7 Å. The polaron is bound by 34.8 meV, and its mass is 1.0. By direction and band, the masses run from about 0.39 to 1.3 or more, so one mass stands for them only roughly. Another valley at a point near k = (0.5, 0.5, 0), 0.05 eV further from the gap, is left out."]}, "run_times": {"this_property": ["r²SCAN+rVV10 finite-difference Γ-point phonons with their ground state (8 atoms, 54 k-points): 56 s on 16 vCPUs (AMD EPYC).", "r²SCAN DFPT permittivity and Born charges with their ground state (8 atoms, 54 k-points, 250-point k-mesh for the density and further k-points of its own for the field's response): 1.9 min on 16 vCPUs (Intel Xeon).", "r²SCAN+rVV10 single point with band energies, 2 runs (8 atoms, 32 k-points, bands at 105 k-points): 6 s each on 16 vCPUs (AMD EPYC).", "r²SCAN+rVV10 single point with band energies, 5 runs (8 atoms, 32 k-points): from 10 s (bands at 15 k-points) to 40 s (bands at 37 k-points) on 4 vCPUs (Intel Xeon), summing to 2.5 min.", "Together these used 59 vCPU-minutes."]}}